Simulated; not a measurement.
{"material": "amorphous Ge₄₀Se₆₀", "family": "infrared chalcogenide glasses", "design": {"base": "Ge", "second": "Se", "second_percent": 60, "third": null, "third_percent": 0, "fourth": null, "fourth_percent": 0}, "nominal_atomic_percent": {"Ge": 40.0, "Se": 60.0}, "method": "One cell of this glass, which learned potentials quenched from the melt and DFT then relaxed. One cell's values scatter about the glass's. The melts were cooled under a load, which was chosen to bring six trial glasses near their measured densities. So fast a quench leaves more disorder than a real glass has, and the composition may really crystallise or unmix. VASP then calculated the cells in r²SCAN+rVV10 at one k-point, without spin. A cell counts as relaxed if no force is over 0.15 eV/Å. A learned potential proposes how the ions follow a strain or a field, and directions in which it slides are pinned. That can leave one cell's modulus a fifth too high. The moduli are Voigt's averages, an upper bound. Neighbours are counted within 0.4 Å of the sum of their covalent radii but not across four-membered rings, and their means are over the atoms. The mean bond length averages each kind of bond's median. The formation energy is from the elements' crystals and molecules, whose runs had their own cutoff and k-meshes, with no correction. The electrons' responses are plain r²SCAN's. The spectrum is of independent electrons on a finer mesh, with the empty bands raised by HSE06's shift. Tauc's line is fitted where α is 100,000 to 400,000 per cm. The index is at 1550 nm, from that spectrum alone. The index leaves out the defects' absorption, below the Tauc gap or under 0.25 eV in r²SCAN. A nearly gapless cell's index can be a fifth from the others'.", "check_against_measurements": {"summary": "Against measurements on chalcogenide films and glasses, this method's mean error, and its root-mean-square error in a change, were: density 3% low and 4% (32 cases, and 1 with no value); Young's modulus 14% low and 20% (32 cases); index 7% high and 11% (18 cases); dielectric constant κ 4% high and 24% (8 cases, and 2 with no value); Tauc gap 22% low and 29% (27 cases). Over amorphous materials of all sorts, they were 1% high and 2% for 50 bond lengths, and 1% high and 13% for 53 coordination numbers. Between like materials the Tauc gap did no better than predicting no change. There were too few cases to judge dielectric constant κ. No formation energy or thermal conductivity was compared.", "properties": {"density": {"bar": "met", "least_change_taken_as_resolved": "10%"}, "Young's modulus": {"bar": "missed, with an error in a change of 20%, against a bar of 13% and 44% for predicting no change", "least_change_taken_as_resolved": "22%"}, "refractive index": {"bar": "missed, with an error in a change of 11%, against a bar of 3.5% and 22% for predicting no change", "least_change_taken_as_resolved": "13%"}, "mean bond length": {"bar": "missed, with an error in a change of 2.7% among films, against a bar of 2% and 22% for predicting no change", "least_change_taken_as_resolved": "4%"}, "mean coordination number": {"bar": "missed, with an error in a change of 13% (15% among films), against a bar of 10% and 69% for predicting no change", "least_change_taken_as_resolved": "17%"}}, "failed": {"Tauc gap, between like materials": "an error in a change of 29%, against a bar of 9% and 24% for predicting no change"}}, "atoms_in_the_cell": {"Ge": 40, "Se": 60}, "density_g_per_cm3": 4.362, "youngs_modulus_gpa": 21.37, "mean_coordination": 2.76, "mean_bond_length_angstrom": 2.407, "formation_energy_ev_per_atom": -0.183, "static_dielectric_constant": 11.453, "refractive_index": 2.762, "tauc_gap_ev": 1.47, "bulk_modulus_gpa": 15.808, "shear_modulus_gpa": 8.383, "electronic_dielectric_constant": 7.219, "hse06_gap_between_levels_at_gamma_ev": 1.398, "failures": [], "structure_from_the_learned_potential": {"cubic_cell_side_angstrom": 14.211, "positions_angstrom": {"Ge": [[0.665, 7.505, 11.324], [12.011, 13.945, 13.685], [8.034, 10.952, 3.127], [9.615, 13.901, 2.12], [10.376, 10.659, 9.059], [1.38, 14.027, 13.243], [12.175, 1.376, 7.627], [13.58, 5.983, 1.19], [10.316, 6.872, 2.369], [8.558, 13.278, 12.784], [12.999, 10.186, 6.101], [5.418, 2.84, 6.387], [12.239, 5.588, 7.677], [8.386, 5.135, 10.17], [5.814, 13.771, 1.133], [2.155, 14.173, 1.396], [6.861, 0.148, 4.405], [4.641, 11.141, 11.687], [9.31, 4.096, 6.829], [5.436, 11.516, 5.626], [4.779, 13.648, 11.604], [4.769, 5.424, 3.814], [9.731, 5.529, 13.689], [5.235, 4.25, 9.018], [12.485, 13.079, 5.243], [3.991, 8.499, 6.293], [6.965, 8.266, 4.464], [11.636, 7.223, 10.208], [4.221, 6.082, 10.468], [13.051, 0.161, 3.192], [2.164, 3.561, 2.264], [2.414, 10.879, 0.412], [0.832, 7.384, 7.661], [7.444, 12.501, 9.748], [11.199, 12.887, 10.086], [2.462, 5.197, 13.12], [6.185, 5.789, 13.147], [12.86, 3.455, 4.524], [11.788, 9.072, 14.129], [3.09, 7.563, 13.748]], "Se": [[11.146, 3.346, 8.521], [9.188, 6.224, 8.227], [13.651, 1.194, 12.913], [10.364, 4.799, 11.525], [11.656, 12.041, 12.278], [11.91, 11.022, 4.182], [9.168, 9.09, 4.164], [0.491, 5.084, 7.519], [4.492, 3.08, 4.24], [13.908, 8.618, 9.45], [6.324, 8.429, 6.733], [0.192, 4.986, 3.522], [1.061, 3.693, 14.176], [4.715, 11.05, 14.155], [2.139, 12.041, 2.429], [8.316, 11.213, 7.994], [11.307, 4.683, 1.039], [10.696, 14.159, 6.449], [6.12, 5.011, 6.914], [3.28, 7.154, 4.483], [6.499, 0.561, 13.023], [5.444, 7.875, 14.016], [13.981, 2.084, 6.211], [12.657, 12.77, 1.451], [7.054, 6.092, 3.569], [10.19, 9.165, 10.888], [12.97, 0.229, 9.563], [3.154, 10.638, 5.843], [5.797, 10.044, 3.28], [7.047, 6.826, 11.155], [5.621, 13.914, 9.319], [12.897, 7.168, 12.656], [7.21, 3.116, 9.958], [11.594, 2.025, 3.078], [2.523, 8.837, 11.798], [3.893, 2.451, 8.154], [9.488, 7.853, 0.018], [8.487, 12.624, 4.732], [10.045, 0.991, 14.05], [7.713, 4.445, 0.137], [7.49, 1.219, 2.362], [7.165, 11.088, 11.627], [1.868, 8.68, 1.219], [4.036, 1.309, 1.173], [0.144, 8.316, 5.562], [12.457, 8.13, 2.198], [8.724, 11.713, 1.009], [4.689, 13.532, 4.341], [14.08, 12.175, 6.782], [11.272, 5.101, 5.292], [4.54, 4.166, 12.413], [1.503, 5.286, 10.874], [1.023, 1.052, 3.192], [3.091, 7.794, 8.378], [9.166, 14.196, 10.272], [1.091, 11.697, 12.799], [3.86, 5.325, 1.658], [2.8, 0.846, 11.614], [11.273, 9.196, 7.41], [7.305, 1.368, 6.388]]}}, "structure_relaxed_by_dft": {"cubic_cell_side_angstrom": 14.277, "positions_angstrom": {"Ge": [[0.792, 7.284, 11.502], [12.076, 13.965, 13.809], [8.01, 11.017, 3.115], [9.615, 13.976, 2.101], [10.397, 10.742, 9.137], [1.373, 14.017, 13.307], [12.289, 1.368, 7.738], [13.528, 6.575, 0.728], [10.376, 6.876, 2.515], [8.537, 13.285, 12.847], [12.984, 10.245, 6.204], [5.467, 2.915, 6.296], [12.415, 5.6, 7.807], [8.596, 5.199, 10.343], [5.782, 13.705, 1.083], [2.145, 14.115, 1.397], [6.861, 0.146, 4.344], [4.636, 11.148, 11.555], [9.496, 3.995, 7.166], [5.398, 11.594, 5.656], [4.737, 13.666, 11.578], [4.593, 5.454, 3.756], [9.814, 5.585, 13.867], [5.462, 4.276, 9.011], [12.468, 13.18, 5.3], [3.983, 8.543, 6.286], [6.881, 8.294, 4.375], [11.807, 7.484, 10.527], [4.381, 6.042, 10.474], [13.107, 0.121, 3.222], [1.878, 3.529, 2.071], [2.418, 10.834, 0.26], [0.835, 7.474, 7.775], [7.466, 12.604, 9.751], [11.247, 12.924, 10.188], [2.599, 5.172, 12.956], [6.359, 5.761, 13.289], [12.967, 3.396, 4.584], [11.283, 9.424, 0.212], [3.211, 7.538, 13.609]], "Se": [[11.475, 3.365, 8.79], [9.307, 6.236, 8.354], [13.739, 1.182, 13.112], [10.536, 4.858, 11.732], [11.74, 12.062, 12.374], [11.815, 11.088, 4.32], [9.11, 9.092, 4.103], [0.566, 5.157, 7.509], [4.395, 3.105, 4.209], [14.142, 8.679, 9.623], [6.333, 8.496, 6.671], [0.172, 4.866, 3.534], [0.955, 3.911, 13.984], [4.711, 11.085, 14.033], [2.188, 11.941, 2.331], [8.375, 11.314, 8.009], [11.543, 4.883, 1.021], [10.711, 0.059, 6.546], [6.272, 5.044, 6.863], [3.229, 7.273, 4.443], [6.497, 0.444, 13.059], [5.508, 7.756, 14.246], [14.08, 2.008, 6.278], [12.688, 12.757, 1.508], [6.881, 6.118, 3.473], [10.115, 9.301, 10.983], [13.045, 0.145, 9.662], [3.125, 10.693, 5.877], [5.762, 10.121, 3.237], [7.31, 6.883, 11.401], [5.655, 14.033, 9.299], [12.716, 8.009, 12.98], [7.458, 3.163, 9.969], [11.682, 2.017, 3.081], [2.759, 8.769, 11.656], [4.036, 2.53, 8.154], [9.239, 7.815, 0.279], [8.459, 12.68, 4.757], [10.099, 0.947, 14.152], [7.86, 4.375, 0.215], [7.477, 1.17, 2.276], [7.161, 11.166, 11.625], [1.896, 8.622, 1.001], [4.03, 1.201, 1.198], [0.066, 8.378, 5.664], [12.386, 8.333, 2.284], [8.696, 11.741, 1.002], [4.673, 13.588, 4.345], [14.065, 12.255, 6.832], [11.392, 5.013, 5.499], [4.769, 4.17, 12.445], [2.011, 5.08, 10.604], [1.052, 0.908, 3.259], [3.145, 7.806, 8.364], [9.204, 14.238, 10.386], [1.039, 11.709, 12.784], [3.533, 5.372, 1.667], [2.769, 0.81, 11.665], [11.351, 9.216, 7.587], [7.367, 1.459, 6.24]]}}, "run_times": ["melt and quench on a learned NEP in LAMMPS, and an anneal on PET-MAD-S 1.6, 6 runs (100 atoms): 774 to 871 s each on 4 vCPUs (AMD EPYC, Intel Xeon).", "r²SCAN+rVV10 relaxation in VASP, 6 runs (100 atoms): 410 to 1,213 s each on 16 vCPUs (AMD EPYC, Intel Xeon).", "r²SCAN response to a field in VASP, 4 runs (100 atoms): 909 to 3,490 s each on 16 vCPUs (AMD EPYC, Intel Xeon).", "r²SCAN+rVV10 force constants in VASP, 4 runs (100 atoms): 427 to 742 s each on 16 vCPUs (AMD EPYC, Intel Xeon).", "r²SCAN+rVV10 elastic constants in VASP, 6 runs (100 atoms): 644 to 2,364 s each on 16 vCPUs (AMD EPYC, Intel Xeon).", "HSE06 levels in VASP, 4 runs (100 atoms): 181 to 262 s each on 16 vCPUs (AMD EPYC, Intel Xeon).", "r²SCAN optical spectrum in VASP, 4 runs (100 atoms): 479 to 641 s each on 16 vCPUs (AMD EPYC, Intel Xeon)."]}